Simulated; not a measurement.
{"formula": "Ba2Sc2O5", "space_group": "Pbam", "property": "Seebeck coefficient against doping and temperature", "of": {"carriers": "electrons"}, "method": {"name": "Boltzmann equation at a constant relaxation time, on HSE06's bands with spin–orbit coupling, as our own script fitted them to its levels and r²SCAN's", "program": "The DFT code and BoltzTraP2 26.3.1", "known_error": "In our only tests with gaps over 1 eV in r²SCAN, on three oxides and TiCoSb, whose gaps reach 2.2 eV, it fell short of all 14 measured coefficients, typically by a third. Our checks add no k-points between the lines that a note describes, so a value can occasionally be off by several times what they show, above all where many bands cross near an edge, as in a supercell."}, "notes": ["Each mass is that of one parabolic band with as many electrons and the same conductivity or Seebeck coefficient.", "The values without an axis are for grains of all orientations side by side.", "While one sign of carrier conducts, the coefficient depends on how the relaxation time changes with energy, and not on its length. The second set of values has scattering in proportion to the density of states, which in doped crystals missed measurements by more, nearly always falling short, and sometimes had the wrong sign.", "Doping only moves the Fermi level in the static crystal's bands, which is crude at 10²¹ per cm³. Phonon drag and polarons are left out, and whether the crystal can be so doped or so heated isn't calculated.", "The remaining notes are on the crystal's structure and ground state.", "The gap in r²SCAN is typically 20 to 30% too narrow, by our tests."], "structure": {"cell": {"a": 5.967, "b": 11.808, "c": 3.996}, "sites": [["Ba", "4g", 0.2344, 0.1264, 0], ["Sc", "4h", 0.2364, 0.8674, 0.5], ["O", "2b", 0, 0, 0.5], ["O", "4g", 0.1928, 0.4013, 0], ["O", "4h", 0.0202, 0.742, 0.5]], "relaxed_in": "r²SCAN", "starting_structure": "a calculated one from the Materials Project"}, "values": {"net_doping_per_cm3": [1e+18, 1e+19, 1e+20, 1e+21], "seebeck_coefficient_microvolt_per_K": {"300 K": [-509, -314, -143, -45], "600 K": [-618, -421, -233, -82], "900 K": [-677, -479, -285, -112]}, "seebeck_coefficient_with_scattering_by_density_of_states_microvolt_per_K": {"300 K": [-450, -255, -86, -35], "600 K": [-546, -349, -164, -56], "900 K": [-609, -411, -221, -75]}, "seebeck_coefficient_by_axis_microvolt_per_K": {"a": {"300 K": [-513, -317, -148, -46], "600 K": [-625, -428, -239, -81], "900 K": [-680, -482, -287, -106]}, "b": {"300 K": [-487, -291, -112, -4], "600 K": [-564, -367, -174, -30], "900 K": [-614, -416, -221, -71]}, "c": {"300 K": [-515, -320, -149, -47], "600 K": [-628, -430, -242, -87], "900 K": [-686, -488, -294, -118]}}, "conductivity_over_relaxation_time_1e18_per_ohm_m_s": {"300 K": [0.026, 0.26, 2.4, 19], "600 K": [0.023, 0.23, 2.2, 19], "900 K": [0.021, 0.21, 2.0, 18]}, "conductivity_over_relaxation_time_by_axis_1e18_per_ohm_m_s": {"a": {"300 K": [0.024, 0.23, 2.3, 20], "600 K": [0.022, 0.22, 2.1, 19], "900 K": [0.02, 0.2, 2.0, 18]}, "b": {"300 K": [0.014, 0.14, 1.2, 3.0], "600 K": [0.0095, 0.093, 0.81, 3.0], "900 K": [0.0065, 0.064, 0.58, 2.8]}, "c": {"300 K": [0.04, 0.4, 3.9, 35], "600 K": [0.038, 0.38, 3.7, 34], "900 K": [0.036, 0.36, 3.5, 33]}}, "fermi_level_above_the_conduction_band_bottom_eV": {"300 K": [-0.09, -0.03, 0.06, 0.24], "600 K": [-0.24, -0.12, 0.02, 0.23], "900 K": [-0.41, -0.23, -0.04, 0.21]}, "conductivity_mass_in_electron_masses": {"300 K": [1.1, 1.1, 1.2, 1.5], "600 K": [1.2, 1.2, 1.3, 1.5], "900 K": [1.4, 1.4, 1.4, 1.6]}, "seebeck_mass_in_electron_masses": {"300 K": [1.1, 1.1, 1.2, 1.5], "600 K": [1.3, 1.3, 1.4, 1.4], "900 K": [1.4, 1.4, 1.4, 1.4]}, "highest_power_factor_over_relaxation_time_1e10_W_per_m_K2_s": {"300 K": 5.6, "600 K": 16, "900 K": 24}, "doping_at_that_power_factor_per_cm3": {"300 K": 4e+20, "600 K": 4e+20, "900 K": 5e+20}, "seebeck_coefficient_at_that_power_factor_microvolt_per_K": {"300 K": -81, "600 K": -135, "900 K": -158}, "with_a_coefficient_of_at_least_100_microvolt_per_K": {"highest_power_factor_over_relaxation_time_1e10_W_per_m_K2_s": {"300 K": 5.4}, "doping_at_that_power_factor_per_cm3": {"300 K": 2e+20}, "seebeck_coefficient_at_that_power_factor_microvolt_per_K": {"300 K": -101}}, "gap_of_these_bands_eV": 4.17}, "ground_state": {"method": "r²SCAN", "program": "dft", "energy_above_hull_meV_per_atom": 18, "magnetic_order": "none"}, "notes_on_the_results": {"notes": ["The bands are r²SCAN's, corrected by a fit to HSE06's own levels at 38 k-points. Near the edges the fit misses a point that is left out of it by about 2 meV, on average.", "The bands have a gap of 4.17 eV, against a gap of 3.14 eV in r²SCAN with spin–orbit coupling.", "Within 0.3 eV of their bottom, the conduction bands have minima at the zone-boundary point k = (0, 0, 0.5) (one valley). Here k is in the reciprocal axes of the conventional cell. Valleys with a barrier of under 15 meV between them count as one. Where two bands cross, the interpolation can make the crossing look like a valley.", "The sums count the calculated bands' states within 1.2 eV of the band edges, with BoltzTraP2's limit on the Fermi function's argument (fd._FD_XMAX) set to 60. For the second set, our script finds the mean squared velocity at each energy in bins of 0.005 meV, on up to eight randomly shifted k-meshes.", "BoltzTraP2 interpolated the bands from 522 k-points that symmetry leaves distinct, and misses further points near the edges by about 1 meV. The crystal's lattice planes lie up to 11.8 Å apart, so each k-point near a band edge was put on a line of 16 across the zone, at right angles to those planes. As a check, the sums were repeated with lines of half as many, and with a Fourier series that is smoother from one line to the next, each time with other random shifts. That changes the given tables of Seebeck coefficients and conductivities by 5% or less, with a coefficient's size taken as at least 86 μV/K and at most 500.", "The highest power factor is sought among the dopings of 10¹⁷ to 10²¹ per cm³ that give the coefficient the carriers' own sign, and leave the Fermi level within 0.5 eV of the gap. At 300 K its coefficient is under 100 μV/K in size, so the carriers' own conduction of heat would leave a poor thermoelectric."]}, "run_times": {"this_property": ["r²SCAN+SOC single point with band energies, 10 runs (18 atoms, 32 k-points): from 17 s (bands at 9 k-points) to 4.4 min (bands at 101 k-points) on 16 vCPUs, summing to 16 min.", "Gaussian-process model of a hybrid's correction to the bands, 3 runs: 1 to 3 s each on 4 vCPUs (Intel Xeon), summing to 6 s.", "HSE06+SOC single point with band energies, 3 runs (18 atoms, 18 k-points, light settings): from 2.9 min (bands at 9 k-points) to 3.3 min (bands at 12 k-points) on 16 vCPUs (AMD EPYC), summing to 9.1 min.", "BoltzTraP2, band interpolation and Boltzmann transport, 3 runs (18 atoms, 13 bands): from 18 s (285 irreducible k-points) to 24 s (522 irreducible k-points) on 4 vCPUs (AMD EPYC), summing to 61 s.", "BoltzTraP2, band interpolation and search for valleys (18 atoms, 13 bands, 124 irreducible k-points): 3 s on 4 vCPUs (AMD EPYC).", "Together these used 6.6 vCPU-hours."]}}